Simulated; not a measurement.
{"formula": "Al2SbP", "space_group": "I-42d", "property": "surface energy and band edges", "of": {"face": "(0 0 1)", "termination": "half a plane of Al, with SbP at 1.44 Å beneath it as cut"}, "method": {"name": "r²SCAN+rVV10 on a slab, with HSE06 for the band edges that are marked so", "program": "dft", "known_error": "In our tests on ten faces, ionisation energies were on average 0.4 eV off in HSE06 and 0.8 in r²SCAN, and up to 1.1 and 1.7 too low (MgO), and seven faces' affinities 0.3 and 0.4 eV off on average, and up to 0.9 and 1.2; the surface energy is untested."}, "notes": ["The band edges are the crystal's own, and leave out the face's states in the gap.", "The cut leaves half of one plane on each side, and a face that ends in a whole plane can have very different values.", "The cut breaks 5.9 Al–P (2.39 Å) and 5.9 Al–Sb (2.65 Å) bonds per nm², for the two new faces together.", "The slab is bare and stoichiometric. A learned potential (PET-OMat) chose its cut and starting positions, from which r²SCAN+rVV10 relaxed it, with its middle held. A reconstruction may have been missed.", "The values leave out spin–orbit coupling.", "The remaining notes are on the crystal's structure and ground state.", "The gap in r²SCAN+rVV10 is typically 20 to 30% too narrow, by our tests."], "caution": "Some of these results are doubtful; see the notes after them.", "values": {"surface_energy_J_per_m2": 1.19, "ionisation_energy_eV": 5.71, "electron_affinity_eV": 4.25, "ionisation_energy_hse06_eV": 5.87, "electron_affinity_hse06_eV": 4.08, "gap_at_face_eV": 1.16, "empty_surface_states_below_conduction_bottom_eV": 0.3, "tensile_surface_stress_averaged_over_directions_N_per_m": 0.1, "outer_atoms_move_out_from_slab_middle_A": {"Al": -1.64}}, "structure": {"cell": {"a": 5.814, "c": 11.541}, "sites": [["Al", "8d", 0.2879, 0.25, 0.125], ["Sb", "4a", 0, 0, 0], ["P", "4b", 0, 0, 0.5]], "relaxed_in": "r²SCAN+rVV10", "starting_structure": "a calculated one from the Alexandria database", "slab": {"atoms": 32, "thickness_A": 23.1, "surface_cell": {"a": 5.81, "b": 5.81, "gamma": 90.0}}}, "ground_state": {"method": "r²SCAN+rVV10", "program": "dft", "energy_above_hull_meV_per_atom": 36, "magnetic_order": "none"}, "notes_on_the_results": {"notes": ["Relaxing moves Al atoms by up to 1.7 Å, so the values are of a face that has rearranged, and may no longer end as it was cut."]}, "run_times": {"this_property": ["The learned potential PET-OMat, first guess at the structure, which DFT may not use (8 atoms): 7 s on 4 vCPUs (Intel Xeon).", "The learned potential PET-OMat, screening and relaxations of candidate slabs, 4 runs (at most 128 atoms): from 41 s (1 face) to 3.4 min (13 faces) on 16 vCPUs, summing to 6.3 min.", "r²SCAN+rVV10 relaxation in a fixed cell, 2 runs (24 atoms, 9 k-points, cell with vacuum): 46 s (4 steps) and 50 s (6 steps) on 4 vCPUs (Intel Xeon).", "r²SCAN+rVV10 relaxation in a fixed cell (40 atoms, 9 k-points, cell with vacuum, 5 steps): 62 s on 16 vCPUs (Intel Xeon).", "r²SCAN+rVV10 single point, 5 runs: from 4 s (8 atoms, 54 k-points) to 42 s (24 atoms, 16 k-points, cell with vacuum) on 4 vCPUs, summing to 1.9 min.", "r²SCAN+rVV10 single point with band energies, 4 runs (cell with vacuum): from 40 s (32 atoms, 16 k-points, bands at 28 k-points) to 3.9 min (64 atoms, 50 k-points, bands at 18 k-points) on 16 vCPUs, summing to 7.2 min.", "r²SCAN+rVV10 single point with band energies (8 atoms, 75 k-points, bands at 1 k-point): 6 s on 4 vCPUs (AMD EPYC).", "HSE06 single point with band energies (8 atoms, 75 k-points, bands at 3 k-points): 11 s on 16 vCPUs (AMD EPYC).", "r²SCAN+rVV10 single point, 5 runs: from 10 s (8 atoms, 60 k-points) to 23 s (16 atoms, 105 k-points) on 4 vCPUs (AMD EPYC), summing to 91 s.", "r²SCAN+rVV10 single point, 13 runs: from 16 s (32 atoms, 16 k-points, cell with vacuum) to 2.6 min (64 atoms, 50 k-points, cell with vacuum) on 16 vCPUs (AMD EPYC), summing to 11 min.", "HSE06 single point, 4 runs (cell with vacuum): from 21 s (24 atoms, 4 k-points) to 3.0 min (48 atoms, 8 k-points) on 16 vCPUs (AMD EPYC), summing to 5.9 min.", "r²SCAN+rVV10 relaxation in a fixed cell, 6 runs (cell with vacuum): from 18 s (32 atoms, 9 k-points, 5 steps) to 2.0 min (48 atoms, 21 k-points, 15 steps) on 16 vCPUs (AMD EPYC), summing to 6.3 min.", "r²SCAN+rVV10 single point with band energies (8 atoms, 32 k-points, bands at 1 k-point): 6 s on 4 vCPUs (Intel Xeon 6975P-C).", "Together these used 10 vCPU-hours.", "These runs were for 5 cuts of its faces together."]}}